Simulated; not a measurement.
{"series": "decomposition of an adsorbed fragment, as the crystal changes (reaction: NH₂* → NH* + H*; face: (10-10); cover of the other sites: none; site: two bonded surface atoms; other atom's group: H)", "what_changes": "the crystal", "about": "These values are gathered from the members' own records, and the series may have further members that aren't given here. A pair of members is compared in the methods that have both. The methods disagree on it if two put it in opposite orders, each by more than any stated margin, and it's otherwise too close to tell if one is within that margin. Signs are counted likewise. A percentage is null where the mean size is within the margin. Agreement between methods doesn't show that they're right.", "quantities": [{"quantity": "the barrier from the lowest earlier minimum on the surface to the saddle, in eV", "methods_and_checks": ["Plane-wave PAW DFT on slabs in the DFT code, with no zero-point terms. A learned potential proposed the structures, r²SCAN+rVV10 converged them, and any other method is a single point on those. This sort of step missed our check against measurements. Against a barrier that we estimated from the measured lifetime of SiH₃ on Si(001) and an assumed prefactor, with zero-point terms added and the lowest of our mechanisms, r²SCAN+rVV10 was 0.34 eV too low (36% of its size). On the same structures the error was 0.34 eV (37%) in HSE06-D3(BJ), 0.53 eV (56%) in rev-vdW-DF2, 0.40 eV (43%) in RPBE. RPBE has no dispersion term, so can put a state that dispersion binds, as it does a large adsorbed molecule, far too high. The methods' agreement is therefore also counted without it."], "members": [{"member": "AlN, at two bonded surface atoms (Al–NH₂ and N–H)", "note": "Its own record lists a doubt.", "r²SCAN+rVV10": 1.55, "HSE06-D3(BJ)": 1.59, "rev-vdW-DF2": 1.41, "RPBE": 1.43, "ωB97M-V": 1.71}, {"member": "GaN, at two bonded surface atoms (Ga–NH₂ and N–H)", "note": "Its own record lists a doubt.", "r²SCAN+rVV10": 1.52, "HSE06-D3(BJ)": 1.55, "rev-vdW-DF2": 1.45, "RPBE": 1.52, "ωB97M-V": 1.69}, {"member": "InN, at two bonded surface atoms (In–NH₂ and N–H)", "note": "Its own record lists a doubt.", "r²SCAN+rVV10": 1.39, "HSE06-D3(BJ)": 1.44, "rev-vdW-DF2": 1.33, "RPBE": 1.44}], "agreement": {"margin": 0.03, "all methods but RPBE": {"on_each_member's_sign": {"agree": 3, "disagree": 0}, "on_each_pair's_order": {"agree": 2, "disagree": 1}}, "all methods": {"on_each_member's_sign": {"agree": 3, "disagree": 0}, "on_each_pair's_order": {"agree": 1, "disagree": 1, "too_close_to_tell": 1}}, "HSE06-D3(BJ) against r²SCAN+rVV10": {"on_each_member's_sign": {"agree": 3, "disagree": 0}, "on_each_pair's_order": {"agree": 2, "disagree": 0, "too_close_to_tell": 1}, "mean_difference": 0.04, "mean_absolute_difference_as_percent_of_the_mean_size": 2.7, "mean_absolute_difference_in_changes_between_members_as_percent_of_their_mean_size": 12.5}, "rev-vdW-DF2 against r²SCAN+rVV10": {"on_each_member's_sign": {"agree": 3, "disagree": 0}, "on_each_pair's_order": {"agree": 2, "disagree": 0, "too_close_to_tell": 1}, "mean_difference": -0.09, "mean_absolute_difference_as_percent_of_the_mean_size": 6.1, "mean_absolute_difference_in_changes_between_members_as_percent_of_their_mean_size": 50.0}, "ωB97M-V against r²SCAN+rVV10": {"on_each_member's_sign": {"agree": 2, "disagree": 0}, "on_each_pair's_order": {"agree": 0, "disagree": 0, "too_close_to_tell": 1}, "mean_difference": 0.165, "mean_absolute_difference_as_percent_of_the_mean_size": 10.7, "mean_absolute_difference_in_changes_between_members_as_percent_of_their_mean_size": 33.3}, "RPBE against r²SCAN+rVV10": {"on_each_member's_sign": {"agree": 3, "disagree": 0}, "on_each_pair's_order": {"agree": 1, "disagree": 0, "too_close_to_tell": 2}, "mean_difference": -0.0233, "mean_absolute_difference_as_percent_of_the_mean_size": 3.8, "mean_absolute_difference_in_changes_between_members_as_percent_of_their_mean_size": 106.3}}}, {"quantity": "the largest rise on the whole way from the reactants to the products, any desorption included, in eV", "methods_and_checks": ["Plane-wave PAW DFT on slabs in the DFT code, with no zero-point terms. A learned potential proposed the structures, r²SCAN+rVV10 converged them, and any other method is a single point on those. This sort of step missed our check against measurements. Against a barrier that we estimated from the measured lifetime of SiH₃ on Si(001) and an assumed prefactor, with zero-point terms added and the lowest of our mechanisms, r²SCAN+rVV10 was 0.34 eV too low (36% of its size). On the same structures the error was 0.34 eV (37%) in HSE06-D3(BJ), 0.53 eV (56%) in rev-vdW-DF2, 0.40 eV (43%) in RPBE. RPBE has no dispersion term, so can put a state that dispersion binds, as it does a large adsorbed molecule, far too high. The methods' agreement is therefore also counted without it."], "members": [{"member": "AlN, at two bonded surface atoms (Al–NH₂ and N–H)", "note": "Its own record lists a doubt.", "r²SCAN+rVV10": 1.55, "HSE06-D3(BJ)": 1.59, "rev-vdW-DF2": 1.41, "RPBE": 1.43, "ωB97M-V": 1.71}, {"member": "GaN, at two bonded surface atoms (Ga–NH₂ and N–H)", "note": "Its own record lists a doubt.", "r²SCAN+rVV10": 1.52, "HSE06-D3(BJ)": 1.55, "rev-vdW-DF2": 1.45, "RPBE": 1.52, "ωB97M-V": 1.69}, {"member": "InN, at two bonded surface atoms (In–NH₂ and N–H)", "note": "Its own record lists a doubt.", "r²SCAN+rVV10": 1.39, "HSE06-D3(BJ)": 1.44, "rev-vdW-DF2": 1.33, "RPBE": 1.44}], "agreement": {"margin": 0.03, "all methods but RPBE": {"on_each_member's_sign": {"agree": 3, "disagree": 0}, "on_each_pair's_order": {"agree": 2, "disagree": 1}}, "all methods": {"on_each_member's_sign": {"agree": 3, "disagree": 0}, "on_each_pair's_order": {"agree": 1, "disagree": 1, "too_close_to_tell": 1}}, "HSE06-D3(BJ) against r²SCAN+rVV10": {"on_each_member's_sign": {"agree": 3, "disagree": 0}, "on_each_pair's_order": {"agree": 2, "disagree": 0, "too_close_to_tell": 1}, "mean_difference": 0.04, "mean_absolute_difference_as_percent_of_the_mean_size": 2.7, "mean_absolute_difference_in_changes_between_members_as_percent_of_their_mean_size": 12.5}, "rev-vdW-DF2 against r²SCAN+rVV10": {"on_each_member's_sign": {"agree": 3, "disagree": 0}, "on_each_pair's_order": {"agree": 2, "disagree": 0, "too_close_to_tell": 1}, "mean_difference": -0.09, "mean_absolute_difference_as_percent_of_the_mean_size": 6.1, "mean_absolute_difference_in_changes_between_members_as_percent_of_their_mean_size": 50.0}, "ωB97M-V against r²SCAN+rVV10": {"on_each_member's_sign": {"agree": 2, "disagree": 0}, "on_each_pair's_order": {"agree": 0, "disagree": 0, "too_close_to_tell": 1}, "mean_difference": 0.165, "mean_absolute_difference_as_percent_of_the_mean_size": 10.7, "mean_absolute_difference_in_changes_between_members_as_percent_of_their_mean_size": 33.3}, "RPBE against r²SCAN+rVV10": {"on_each_member's_sign": {"agree": 3, "disagree": 0}, "on_each_pair's_order": {"agree": 1, "disagree": 0, "too_close_to_tell": 2}, "mean_difference": -0.0233, "mean_absolute_difference_as_percent_of_the_mean_size": 3.8, "mean_absolute_difference_in_changes_between_members_as_percent_of_their_mean_size": 106.3}}}, {"quantity": "the reaction energy, in eV", "methods_and_checks": ["Plane-wave PAW DFT on slabs in the DFT code, with no zero-point terms. A learned potential proposed the structures, r²SCAN+rVV10 converged them, and any other method is a single point on those. This sort of step missed our check against measurements. Against a barrier that we estimated from the measured lifetime of SiH₃ on Si(001) and an assumed prefactor, with zero-point terms added and the lowest of our mechanisms, r²SCAN+rVV10 was 0.34 eV too low (36% of its size). On the same structures the error was 0.34 eV (37%) in HSE06-D3(BJ), 0.53 eV (56%) in rev-vdW-DF2, 0.40 eV (43%) in RPBE. RPBE has no dispersion term, so can put a state that dispersion binds, as it does a large adsorbed molecule, far too high. The methods' agreement is therefore also counted without it."], "members": [{"member": "AlN, at two bonded surface atoms (Al–NH₂ and N–H)", "note": "Its own record lists a doubt.", "r²SCAN+rVV10": 0.53, "HSE06-D3(BJ)": 0.51, "rev-vdW-DF2": 0.51, "RPBE": 0.53, "ωB97M-V": 0.51}, {"member": "GaN, at two bonded surface atoms (Ga–NH₂ and N–H)", "note": "Its own record lists a doubt.", "r²SCAN+rVV10": 0.39, "HSE06-D3(BJ)": 0.39, "rev-vdW-DF2": 0.36, "RPBE": 0.37, "ωB97M-V": 0.4}, {"member": "InN, at two bonded surface atoms (In–NH₂ and N–H)", "note": "Its own record lists a doubt.", "r²SCAN+rVV10": 0.18, "HSE06-D3(BJ)": 0.19, "rev-vdW-DF2": 0.16, "RPBE": 0.16}], "agreement": {"margin": 0.03, "all methods but RPBE": {"on_each_member's_sign": {"agree": 3, "disagree": 0}, "on_each_pair's_order": {"agree": 3, "disagree": 0}}, "all methods": {"on_each_member's_sign": {"agree": 3, "disagree": 0}, "on_each_pair's_order": {"agree": 3, "disagree": 0}}, "HSE06-D3(BJ) against r²SCAN+rVV10": {"on_each_member's_sign": {"agree": 3, "disagree": 0}, "on_each_pair's_order": {"agree": 3, "disagree": 0}, "mean_difference": -0.00333, "mean_absolute_difference_as_percent_of_the_mean_size": 2.7, "mean_absolute_difference_in_changes_between_members_as_percent_of_their_mean_size": 8.6}, "rev-vdW-DF2 against r²SCAN+rVV10": {"on_each_member's_sign": {"agree": 3, "disagree": 0}, "on_each_pair's_order": {"agree": 3, "disagree": 0}, "mean_difference": -0.0233, "mean_absolute_difference_as_percent_of_the_mean_size": 6.4, "mean_absolute_difference_in_changes_between_members_as_percent_of_their_mean_size": 2.9}, "ωB97M-V against r²SCAN+rVV10": {"on_each_member's_sign": {"agree": 2, "disagree": 0}, "on_each_pair's_order": {"agree": 1, "disagree": 0}, "mean_difference": -0.005, "mean_absolute_difference_as_percent_of_the_mean_size": 3.3, "mean_absolute_difference_in_changes_between_members_as_percent_of_their_mean_size": 21.4}, "RPBE against r²SCAN+rVV10": {"on_each_member's_sign": {"agree": 3, "disagree": 0}, "on_each_pair's_order": {"agree": 3, "disagree": 0}, "mean_difference": -0.0133, "mean_absolute_difference_as_percent_of_the_mean_size": 3.6, "mean_absolute_difference_in_changes_between_members_as_percent_of_their_mean_size": 5.7}}}]}